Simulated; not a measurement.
{"formula": "LaPdPtZn2", "space_group": "Imm2", "property": "electric field gradients and quadrupole couplings", "method": {"name": "r²SCAN", "program": "our DFT code", "known_error": "These runs use's own PAW data, which differ from the ground state's."}, "notes": ["The gradients are for atoms at rest. Vzz is the tensor's principal value of largest size. A coupling is the size of eQVzz/h, for the isotope's tabulated quadrupole moment Q (Stone, IAEA, INDC(NDS)-0833, 2021). A site's number counts its element's sites in the structure's order.", "Spin–orbit coupling is left out, which can move the gradients at and beside Pt. In our tests it moved some heavy elements' by next to nothing, and Bi's in Bi₂Se₃ by over half.", "We haven't compared a gradient at Pt with measurement, so the known error doesn't cover it."], "caution": "Some of these results are doubtful; see the notes after them.", "structure": {"cell": {"a": 3.93, "b": 4.146, "c": 11.806}, "sites": [["La", "2a", 0, 0, 0], ["Pd", "2b", 0, 0.5, 0.2609], ["Pt", "2a", 0, 0, 0.4145], ["Zn", "2a", 0, 0, 0.629], ["Zn", "2b", 0, 0.5, 0.7601]], "relaxed_in": "r²SCAN", "starting_structure": "a calculated one from the Alexandria database"}, "values": {"sites": {"La": {"Vzz_1e21_V_per_m2": 5.33, "asymmetry": 0.57, "isotope": "139La", "quadrupole_coupling_size_MHz": 26.5, "highest_NQR_line_MHz": 5.5}, "Pd": {"Vzz_1e21_V_per_m2": 2.88, "asymmetry": 0.54, "isotope": "105Pd", "quadrupole_coupling_size_MHz": 45.9, "highest_NQR_line_MHz": 13.1}, "Pt": {"Vzz_1e21_V_per_m2": -28.4, "asymmetry": 0.18, "Vzz_axis": "along c (towards a neighbouring Zn)"}, "Zn1": {"Vzz_1e21_V_per_m2": -6.19, "asymmetry": 0.45, "isotope": "67Zn", "quadrupole_coupling_size_MHz": 18.2, "highest_NQR_line_MHz": 5.28}, "Zn2": {"Vzz_1e21_V_per_m2": 0.8, "asymmetry": 0.43, "isotope": "67Zn", "quadrupole_coupling_size_MHz": 2.36, "highest_NQR_line_MHz": 0.684}}}, "ground_state": {"method": "r²SCAN", "program": "our DFT code", "energy_above_hull_meV_per_atom": 99, "magnetic_order": "none"}, "notes_on_the_results": {"notes": ["By Löwdin's projections in our DFT code, Pt's d orbitals hold 9.13 electrons, and dxy + dx²−y² − (dxz + dyz)/2 − dz² is −0.02, with z along the axis of Vzz. These counts move charge from anions to cations, so they compare only between sites with like neighbours, and to about 0.03 electron. A positive imbalance makes Vzz more positive, but uneven p orbitals, which aren't counted, often outweigh it.", "The gradient at Pd and Pt is what is left of large parts that cancel. In our repeats of gradients over 0.3 × 10²¹ V/m² that passed our other checks, our DFT code's and VASP's sizes differed by over a quarter at 3 of 36 sites of Pd.", "At La, Pd, Zn1 and Zn2, a coarser mesh of k-points may change the gradient by up to a quarter, or by 0.04 × 10²¹ V/m² where it is small."]}, "run_times": {"this_property": ["Our DFT code, r²SCAN single point with electric field gradients (5 atoms, 3,969 k-points): 2.2 min on 4 vCPUs (Intel Xeon).", "Our DFT code, r²SCAN single point with electric field gradients on a coarser k-mesh as a check (5 atoms, 1,920 k-points): 70 s on 4 vCPUs (Intel Xeon).", "Our DFT code, r²SCAN single point (5 atoms, 972 k-points): 44 s on 4 vCPUs (Intel Xeon).", "Together these used 16 vCPU-minutes."]}}